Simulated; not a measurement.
{"formula": "Al4VO7", "space_group": "Cmcm", "property": "band gap", "method": {"name": "HSE06, without phonons or spin–orbit coupling", "program": "dft", "known_error": "In our tests on seven magnetic oxides of Ti or V, HSE06's gap was 0.9 to 2.2 eV wider than the measured one."}, "notes": ["HSE06 can hold up moments and open a false gap in a compound that is really a metal, as many with one d electron or a mixed valence are.", "Coordinates of k are in the reciprocal axes of the conventional cell.", "The remaining notes are on the crystal's structure and ground state.", "r²SCAN+U can choose the wrong magnetic order, or give one to a crystal that really has none."], "caution": "The crystal's structure or ground state is in some doubt; see the notes after the results.", "values": {"band_gap_eV": 2.46, "gap_type": "indirect", "valence_top_at": "zone-boundary point k = (0, 0, 0.5)", "conduction_bottom_at": "Γ", "least_direct_gap_eV": 2.61, "least_direct_gap_at": "Γ", "sizes_of_the_largest_moments_within_atomic_spheres_μB": {"V": 2.27}}, "structure": {"cell": {"a": 12.802, "b": 7.168, "c": 5.991}, "sites": [["Al", "8e", 0.1948, 0, 0], ["Al", "8g", 0.1126, 0.3424, 0.25], ["V", "4c", 0, 0.771, 0.25], ["O", "4c", 0, 0.4787, 0.25], ["O", "8g", 0.2294, 0.4812, 0.25], ["O", "16h", 0.1168, 0.199, 0.0134]], "relaxed_in": "r²SCAN+U (U = 1 eV on V)", "starting_structure": "a calculated one from the Alexandria database"}, "ground_state": {"method": "r²SCAN+U", "program": "dft", "energy_above_hull_meV_per_atom": 103, "band_gap_eV": 1.56, "magnetic_order": "antiferromagnetic"}, "notes_on_the_results": {"notes": ["The remaining notes are on the crystal's structure and ground state.", "The lowest calculated mixture of competing phases rests on the fitted energy of V, with which that metal's compounds are usually off by 0.1 eV for each of its atoms, and seldom by over 0.3. Alloys and other metal-rich compounds of V are left out in r²SCAN+U, and one of them might lower the mixture."]}, "run_times": {"this_property": ["HSE06 single point with band energies (24 atoms, 36 k-points, bands at 4 k-points, spin-polarised): 85 s on 16 vCPUs (AMD EPYC)."]}}